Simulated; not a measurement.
{"formula": "Ba2In3Ga4Sn", "space_group": "P-4m2", "property": "relaxed structure and formation energy", "method": {"name": "r²SCAN", "program": "dft", "known_error": "On alloys and other crystals with few anions or none in our tests, it missed measured formation enthalpies by 0.05 eV per atom and volumes by 1.5% on average. Its competing phases and elements may have used any of our builds. Put on one zero, their energies agreed within 0.13 meV per atom in nine of ten, but about one magnetic run in fifty ended in another state."}, "notes": ["A learned potential took the relaxation's first steps, and DFT finished it. No distortion of lower symmetry was looked for, except any that an order of spins or orbitals brings, so the crystal may be unstable against one.", "The values with spin–orbit coupling rest on a further run, with no atom moved. All the others leave it out.", "The hull is built from a list of measured and predicted phases of these elements, in the same method. Most of those were relaxed by a learned potential and then loosely by DFT, which in a few left the potential's cell as it was.", "The states at the Fermi level are averaged over about 0.1 eV.", "A label such as In1 counts that element's sites, in the structure's order.", "Our list of phases has no other structure of this formula, so none was compared.", "r²SCAN puts grey tin, the reference for Sn, about 0.1 eV per atom too far below white tin, the metal (against the real difference in Mehl et al., arXiv:2010.07168). So a metal's formation energy can be about 0.1 eV too high for each Sn atom, as our fit to measured intermetallics also finds, with a wide scatter. That changes its energy above the hull only where elemental Sn is a competing phase."], "values": {"formation_energy_eV_per_atom": -0.47, "energy_above_hull_meV_per_atom": 29, "cohesive_energy_eV_per_atom": 3.06, "band_gap_eV": 0.0, "states_at_fermi_level_per_eV_per_atom": 0.28, "unenhanced_sommerfeld_coefficient_mJ_per_K2_per_mol_of_atoms": 0.65, "density_g_per_cm3": 6.35, "volume_Å3_per_atom": 26.57, "magnetic_order": "none", "formation_energy_with_spin_orbit_eV_per_atom": -0.472, "band_gap_with_spin_orbit_eV": 0.0, "states_at_fermi_level_with_spin_orbit_per_eV_per_atom": 0.28, "dimensions_of_bonding": 3, "is_polar": false, "nearest_neighbours_Å": {"In–Ga": 2.71, "Ga–Sn": 2.85, "Ba–Ga": 3.65}, "neighbours": {"Ba": "8 Ga (4 at 3.65 and 4 at 3.72 Å), 6 In (4 at 3.69 and 2 at 3.77 Å) and 2 Sn at 3.77 Å", "In1": "4 Ga at 2.85 Å, 4 Sn at 3.45 Å and 4 Ba at 3.77 Å [distorted cuboctahedron]", "In2": "5 Ga (1 at 2.71 and 4 at 2.81 Å) and 4 Ba at 3.69 Å", "Ga1 and Ga2": "4 In at 2.81 Å, 4 Ga at 3.45 Å and 4 Ba at 3.65 Å", "Ga3": "3 In (1 at 2.71 and 2 at 2.85 Å), 2 Sn at 2.85 Å and 4 Ba at 3.72 Å", "Sn": "4 Ga at 2.85 Å, 4 In at 3.45 Å and 4 Ba at 3.77 Å [distorted cuboctahedron]"}, "lowest_mixture_of_other_formulas": [{"formula": "BaGa4", "space_group": "I4/mmm", "share_of_atoms": 0.5, "formation_energy_eV_per_atom": -0.509, "structure_is_from": "the Materials Project"}, {"formula": "BaIn4", "space_group": "I4/mmm", "share_of_atoms": 0.375, "formation_energy_eV_per_atom": -0.513, "structure_is_from": "the Materials Project"}, {"formula": "BaSn2", "space_group": "P-3m1", "share_of_atoms": 0.075, "formation_energy_eV_per_atom": -0.696, "structure_is_from": "the Materials Project"}, {"formula": "Sn", "share_of_atoms": 0.05}], "energy_above_that_mixture_meV_per_atom": 29}, "structure": {"cell": {"a": 4.876, "c": 11.177}, "sites": [["Ba", "2g", 0, 0.5, 0.2568], ["In", "1a", 0, 0, 0], ["In", "2g", 0, 0.5, 0.6249], ["Ga", "1c", 0.5, 0.5, 0.5], ["Ga", "1d", 0, 0, 0.5], ["Ga", "2g", 0, 0.5, 0.8678], ["Sn", "1b", 0.5, 0.5, 0]], "relaxed_in": "r²SCAN", "before_relaxation": {"source": "a calculated one from the Alexandria database", "space_group": "P-4m2", "cell": {"a": 4.901, "c": 11.402}, "sites": [["Ba", "2g", 0, 0.5, 0.2577], ["In", "1a", 0, 0, 0], ["In", "2g", 0, 0.5, 0.6246], ["Ga", "1c", 0.5, 0.5, 0.5], ["Ga", "1d", 0, 0, 0.5], ["Ga", "2g", 0, 0.5, 0.8654], ["Sn", "1b", 0.5, 0.5, 0]]}}, "notes_on_the_results": {"notes": ["The formation energy is relative to bcc Ba, tetragonal In, α-Ga and grey Sn.", "No moments survive from a start with parallel spins."]}, "run_times": {"relaxation_and_ground_state": ["The learned potential PET-MAD, first guess at the structure, which DFT may not use (10 atoms): 12 s on 4 vCPUs (AMD EPYC).", "r²SCAN single point, 4 runs (10 atoms): from 12 s (32 k-points, spin-polarised) to 23 s (128 k-points, spin-polarised, light settings) on 4 vCPUs (AMD EPYC), summing to 70 s.", "r²SCAN relaxation (10 atoms, 144 k-points, 4 steps): 11 s on 16 vCPUs (AMD EPYC).", "r²SCAN single point with band energies (10 atoms, 192 k-points, bands at 104 k-points): 14 s on 16 vCPUs (AMD EPYC).", "r²SCAN single point with density of states (10 atoms, 72 k-points, 576-point k-mesh for the density of states): 28 s on 4 vCPUs (AMD EPYC).", "r²SCAN+SOC single point with density of states (10 atoms, 72 k-points, 576-point k-mesh for the density of states): 23 s on 16 vCPUs (AMD EPYC).", "Together these used 20 vCPU-minutes."]}}